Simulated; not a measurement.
{"formula": "HfZrNbPd", "space_group": "P4mm", "property": "orbital make-up of the electronic states", "method": {"name": "r²SCAN, with Löwdin's projections of the states", "program": "our DFT code", "known_error": "In our tests on 61 crystals, our DFT code and VASP agreed within 0.05 eV on a centre and 1 point on a share nine times in ten, but another choice of orbitals often changes a share by 10 to 60% of itself, and typically moves a centre by 0.1 eV, or by 0.3 for an early metal's d and 0.7 for a metal's p."}, "notes": ["Our DFT code projects the states on free atoms' orbitals, made orthogonal by Löwdin's method, and our own script averages over energy, so counts and shares are approximate.", "A shell's centre is the mean energy of the middle 80% of its filled states, over all its element's atoms, and its marks are the means around their 10% and 90% points. Its count includes its share of the bonds, so a formally empty shell has one too.", "Energies are from the Fermi level, and states are counted down to −12 eV, or −17 for Hf 5d, Zr 4d and Nb 4d. A shell may have gaps between its marks, so its centre is a mean and needn't be a level. Weight in a distant band can pull a mark far out, and the centre too.", "Densities of states are of both spins, and are converged to about 5%, except beside narrow peaks and in dips. Those at the Fermi level are averaged over about 0.1 eV, so beside a steep edge they take in its tail.", "The rest of the states lies in shells that aren't named, such as most elements' outer s, or in no orbital, as between the atoms. Most metals' empty p shells aren't projected on, so their neighbours' counts and shares take in part of that weight.", "These states are calculated without spin–orbit coupling, which would split Hf 5d."], "values": {"filled_shells": {"Hf 5d": {"electrons_per_atom": 2.9, "centre_eV": -1.95, "lower_mark_eV": -4.3, "upper_mark_eV": -0.4}, "Zr 4d": {"electrons_per_atom": 3.0, "centre_eV": -1.8, "lower_mark_eV": -4.2, "upper_mark_eV": -0.3}, "Nb 4d": {"electrons_per_atom": 4.4, "centre_eV": -1.45, "lower_mark_eV": -3.2, "upper_mark_eV": -0.3}, "Pd 4d": {"electrons_per_atom": 9.2, "centre_eV": -3.86, "lower_mark_eV": -4.7, "upper_mark_eV": -2.4}}, "states_at_the_fermi_level_per_eV_per_atom": 0.79, "mean_states_per_eV_per_atom_in_ranges_from_the_fermi_level": {"−1.5 to 0 eV": 1.05, "−0.3 to 0 eV": 0.83, "0 to 0.3 eV": 0.79, "0 to 1.5 eV": 0.85}, "shares_at_the_fermi_level_percent": {"Nb 4d": 36, "Zr 4d": 23, "Hf 5d": 21, "Pd 4d": 5, "the rest": 14}, "states_at_the_fermi_level_per_eV_per_atom_of_its_element": {"Hf 5d": 0.66, "Zr 4d": 0.72, "Nb 4d": 1.14, "Pd 4d": 0.17}}, "structure": {"cell": {"a": 3.352, "c": 6.794}, "sites": [["Hf", "1a", 0, 0, 0], ["Zr", "1a", 0, 0, 0.4958], ["Nb", "1b", 0.5, 0.5, 0.7492], ["Pd", "1b", 0.5, 0.5, 0.2431]], "relaxed_in": "r²SCAN", "starting_structure": "a calculated one from the Alexandria database"}, "ground_state": {"method": "r²SCAN", "program": "our DFT code", "energy_above_hull_meV_per_atom": 44, "magnetic_order": "none"}, "notes_on_the_results": {"notes": ["Within 1.5 eV of the Fermi level the density of states, per eV and atom and averaged over about 0.1 eV, is highest (1.28) at −0.50 eV. It stays above half of that from −1.98 to +1.33 eV, which reaches beyond those 1.5 eV. Within 1.5 eV of the Fermi level it is lowest (0.31) at the upper end of that range."]}, "run_times": {"this_property": ["Our DFT code, r²SCAN single point with density of states (4 atoms, 726 k-points, 4,000-point k-mesh for the density of states): 47 s on 4 vCPUs (AMD EPYC)."]}}